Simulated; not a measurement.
{"series": "XPS shifts: perfect cells of amorphous InGaZnO₄ of low density (5.24 g/cm³)", "what_changes": "the cell, or the atom", "about": "These values are gathered from the members' own records, and the series may have further members that aren't given here. A pair of members is compared in the methods that have both. The methods disagree on it if two put it in opposite orders, each by more than any stated margin, and it's otherwise too close to tell if one is within that margin. Signs are counted likewise. A percentage is null where the mean size is within the margin. Agreement between methods doesn't show that they're right.", "quantities": [{"quantity": "the binding energy of O 1s less In 3d's, less the same in crystalline In₂O₃, in eV", "methods_and_checks": ["Plane-wave PAW DFT in VASP 6.6.1, with the potentials In_d, Ga_d_GW, Zn, O and H, at 450 eV, in a periodic amorphous cell of about 72 metal atoms, made self-consistent at the one k-point (¼, ¼, ¼). Each run begins with a rough one in PBEsol, which in a charged cell gives a BRMIX warning, as it starts from neutral atoms. Every run is a single point at a structure that r²SCAN relaxed in our DFT code, in a cell that a learned potential had quenched. r²SCAN and LAK are meta-GGAs, and HSE06 is a screened hybrid. A shift is a core electron's binding energy, as XPS sees it, less its element's mean in the perfect cell. An initial-state shift has no hole, and is that of the depth of r²SCAN's 1s level, for the metals too. A shift with the hole comes from the cost in total energy of taking an electron from one atom's O 1s, In 3d, Ga 2p or Zn 2p shell and out of the cell, while the valence electrons relax, without spin, and the atoms and the other core electrons are held. That cost less the 1s level's depth is set against its mean over eight O, or two atoms of that metal, drawn at random from the perfect cell, and the difference is added to the initial-state shift. So a cell's drawn atoms of one element have the same mean shift in every method, and the methods' agreement on the metals is partly by construction. The crystals were relaxed in r²SCAN in VASP, and then run likewise. In, Ga and Zn count as bonded to O within 2.65, 2.35 and 2.5 Å, and to H within 2.45, 2.2 and 2.25, and H to O within 1.3. An initial-state shift can have the wrong sign beside a defect: in our first 450 or so defects, r²SCAN's hole added 0.4 to 1.0 eV at a hydroxyl, and took 0.3 to 1.0 eV from a metal with trapped electrons, 0.2 ± 0.1 from a hydride's metal and 0.1 ± 0.2 from an O beside a vacancy. Beside a charged defect that was alone, with no free carriers, the shifts would be roughly 0.2 eV higher for each positive charge and lower for each negative one, which can be 100% of them, and that isn't added. The few drawn atoms leave the zero of the shifts with a hole unsure by about 0.04 eV, or 8% of a shift of 0.5 eV. In five defects' cells, a cutoff of 600 eV or four k-points moved r²SCAN's shifts by at most 0.01 eV, or 2% of their mean size. Between gases, such shifts were within about 5% of those of PySCF with all electrons, though each metal had only two or three gases. No larger cell was tried, and no second code has repeated a film. Against hydroxyls' measured O 1s shifts in eight crystalline hydroxides and oxyhydroxides, r²SCAN's were 14% (0.16 eV) off on average, mostly too small, which passes our bar of 25%. LAK's and HSE06's were 12% off. In amorphous InGaZnO₄, ZnGa₂O₄ and ZnAl₂O₄, seven separations of O 1s from a metal's line, less the same in that metal's own oxide, were 92% (0.23 eV) off in r²SCAN, which misses that bar, though the sources themselves scatter by 0.1 to 0.3 eV. The shifts of metal–metal bonds in GaSe and InSe had the right sign and were 33% too small, but are too few for a test. No shift at a vacancy or a hydride was checked."], "members": [{"member": "cell 1", "r²SCAN": 0.13, "LAK": 0.09, "HSE06": 0.09}, {"member": "cell 2", "r²SCAN": 0.16, "LAK": 0.17, "HSE06": 0.11}, {"member": "cell 3", "r²SCAN": 0.26, "LAK": 0.26, "HSE06": 0.26}, {"member": "cell 4", "r²SCAN": 0.15, "LAK": 0.17, "HSE06": 0.13}, {"member": "cell 5", "r²SCAN": 0.04, "LAK": 0.01, "HSE06": -0.02}, {"member": "cell 6", "r²SCAN": 0.21, "LAK": 0.22, "HSE06": 0.17}, {"member": "cell 7", "r²SCAN": 0.29, "LAK": 0.32, "HSE06": 0.28}, {"member": "cell 8", "r²SCAN": 0.03, "LAK": 0.05, "HSE06": 0.0}], "agreement": {"margin": 0.05, "all methods": {"on_each_member's_sign": {"agree": 6, "disagree": 0, "too_close_to_tell": 2}, "on_each_pair's_order": {"agree": 19, "disagree": 0, "too_close_to_tell": 9}}, "LAK against r²SCAN": {"on_each_member's_sign": {"agree": 6, "disagree": 0, "too_close_to_tell": 2}, "on_each_pair's_order": {"agree": 19, "disagree": 0, "too_close_to_tell": 9}, "mean_difference": 0.0025, "mean_absolute_difference_as_percent_of_the_mean_size": 12.6, "mean_absolute_difference_in_changes_between_members_as_percent_of_their_mean_size": 25.2}, "HSE06 against r²SCAN": {"on_each_member's_sign": {"agree": 6, "disagree": 0, "too_close_to_tell": 2}, "on_each_pair's_order": {"agree": 20, "disagree": 0, "too_close_to_tell": 8}, "mean_difference": -0.0312, "mean_absolute_difference_as_percent_of_the_mean_size": 19.7, "mean_absolute_difference_in_changes_between_members_as_percent_of_their_mean_size": 21.8}}}, {"quantity": "the binding energy of O 1s less Ga 2p's, less the same in crystalline β-Ga₂O₃, in eV", "methods_and_checks": ["Plane-wave PAW DFT in VASP 6.6.1, with the potentials In_d, Ga_d_GW, Zn, O and H, at 450 eV, in a periodic amorphous cell of about 72 metal atoms, made self-consistent at the one k-point (¼, ¼, ¼). Each run begins with a rough one in PBEsol, which in a charged cell gives a BRMIX warning, as it starts from neutral atoms. Every run is a single point at a structure that r²SCAN relaxed in our DFT code, in a cell that a learned potential had quenched. r²SCAN and LAK are meta-GGAs, and HSE06 is a screened hybrid. A shift is a core electron's binding energy, as XPS sees it, less its element's mean in the perfect cell. An initial-state shift has no hole, and is that of the depth of r²SCAN's 1s level, for the metals too. A shift with the hole comes from the cost in total energy of taking an electron from one atom's O 1s, In 3d, Ga 2p or Zn 2p shell and out of the cell, while the valence electrons relax, without spin, and the atoms and the other core electrons are held. That cost less the 1s level's depth is set against its mean over eight O, or two atoms of that metal, drawn at random from the perfect cell, and the difference is added to the initial-state shift. So a cell's drawn atoms of one element have the same mean shift in every method, and the methods' agreement on the metals is partly by construction. The crystals were relaxed in r²SCAN in VASP, and then run likewise. In, Ga and Zn count as bonded to O within 2.65, 2.35 and 2.5 Å, and to H within 2.45, 2.2 and 2.25, and H to O within 1.3. An initial-state shift can have the wrong sign beside a defect: in our first 450 or so defects, r²SCAN's hole added 0.4 to 1.0 eV at a hydroxyl, and took 0.3 to 1.0 eV from a metal with trapped electrons, 0.2 ± 0.1 from a hydride's metal and 0.1 ± 0.2 from an O beside a vacancy. Beside a charged defect that was alone, with no free carriers, the shifts would be roughly 0.2 eV higher for each positive charge and lower for each negative one, which can be 100% of them, and that isn't added. The few drawn atoms leave the zero of the shifts with a hole unsure by about 0.04 eV, or 8% of a shift of 0.5 eV. In five defects' cells, a cutoff of 600 eV or four k-points moved r²SCAN's shifts by at most 0.01 eV, or 2% of their mean size. Between gases, such shifts were within about 5% of those of PySCF with all electrons, though each metal had only two or three gases. No larger cell was tried, and no second code has repeated a film. Against hydroxyls' measured O 1s shifts in eight crystalline hydroxides and oxyhydroxides, r²SCAN's were 14% (0.16 eV) off on average, mostly too small, which passes our bar of 25%. LAK's and HSE06's were 12% off. In amorphous InGaZnO₄, ZnGa₂O₄ and ZnAl₂O₄, seven separations of O 1s from a metal's line, less the same in that metal's own oxide, were 92% (0.23 eV) off in r²SCAN, which misses that bar, though the sources themselves scatter by 0.1 to 0.3 eV. The shifts of metal–metal bonds in GaSe and InSe had the right sign and were 33% too small, but are too few for a test. No shift at a vacancy or a hydride was checked."], "members": [{"member": "cell 1", "r²SCAN": -0.25, "LAK": -0.22, "HSE06": -0.28}, {"member": "cell 2", "r²SCAN": -0.27, "LAK": -0.26, "HSE06": -0.25}, {"member": "cell 3", "r²SCAN": -0.2, "LAK": -0.17, "HSE06": -0.2}, {"member": "cell 4", "r²SCAN": -0.21, "LAK": -0.17, "HSE06": -0.21}, {"member": "cell 5", "r²SCAN": -0.27, "LAK": -0.25, "HSE06": -0.31}, {"member": "cell 6", "r²SCAN": -0.21, "LAK": -0.17, "HSE06": -0.2}, {"member": "cell 7", "r²SCAN": -0.14, "LAK": -0.1, "HSE06": -0.13}, {"member": "cell 8", "r²SCAN": -0.27, "LAK": -0.22, "HSE06": -0.26}], "agreement": {"margin": 0.05, "all methods": {"on_each_member's_sign": {"agree": 8, "disagree": 0}, "on_each_pair's_order": {"agree": 10, "disagree": 0, "too_close_to_tell": 18}}, "LAK against r²SCAN": {"on_each_member's_sign": {"agree": 8, "disagree": 0}, "on_each_pair's_order": {"agree": 13, "disagree": 0, "too_close_to_tell": 15}, "mean_difference": 0.0325, "mean_absolute_difference_as_percent_of_the_mean_size": 14.3, "mean_absolute_difference_in_changes_between_members_as_percent_of_their_mean_size": 28.4}, "HSE06 against r²SCAN": {"on_each_member's_sign": {"agree": 8, "disagree": 0}, "on_each_pair's_order": {"agree": 12, "disagree": 0, "too_close_to_tell": 16}, "mean_difference": -0.0025, "mean_absolute_difference_as_percent_of_the_mean_size": 6.6, "mean_absolute_difference_in_changes_between_members_as_percent_of_their_mean_size": 44.6}}}, {"quantity": "the binding energy of O 1s less Zn 2p's, less the same in crystalline ZnO, in eV", "methods_and_checks": ["Plane-wave PAW DFT in VASP 6.6.1, with the potentials In_d, Ga_d_GW, Zn, O and H, at 450 eV, in a periodic amorphous cell of about 72 metal atoms, made self-consistent at the one k-point (¼, ¼, ¼). Each run begins with a rough one in PBEsol, which in a charged cell gives a BRMIX warning, as it starts from neutral atoms. Every run is a single point at a structure that r²SCAN relaxed in our DFT code, in a cell that a learned potential had quenched. r²SCAN and LAK are meta-GGAs, and HSE06 is a screened hybrid. A shift is a core electron's binding energy, as XPS sees it, less its element's mean in the perfect cell. An initial-state shift has no hole, and is that of the depth of r²SCAN's 1s level, for the metals too. A shift with the hole comes from the cost in total energy of taking an electron from one atom's O 1s, In 3d, Ga 2p or Zn 2p shell and out of the cell, while the valence electrons relax, without spin, and the atoms and the other core electrons are held. That cost less the 1s level's depth is set against its mean over eight O, or two atoms of that metal, drawn at random from the perfect cell, and the difference is added to the initial-state shift. So a cell's drawn atoms of one element have the same mean shift in every method, and the methods' agreement on the metals is partly by construction. The crystals were relaxed in r²SCAN in VASP, and then run likewise. In, Ga and Zn count as bonded to O within 2.65, 2.35 and 2.5 Å, and to H within 2.45, 2.2 and 2.25, and H to O within 1.3. An initial-state shift can have the wrong sign beside a defect: in our first 450 or so defects, r²SCAN's hole added 0.4 to 1.0 eV at a hydroxyl, and took 0.3 to 1.0 eV from a metal with trapped electrons, 0.2 ± 0.1 from a hydride's metal and 0.1 ± 0.2 from an O beside a vacancy. Beside a charged defect that was alone, with no free carriers, the shifts would be roughly 0.2 eV higher for each positive charge and lower for each negative one, which can be 100% of them, and that isn't added. The few drawn atoms leave the zero of the shifts with a hole unsure by about 0.04 eV, or 8% of a shift of 0.5 eV. In five defects' cells, a cutoff of 600 eV or four k-points moved r²SCAN's shifts by at most 0.01 eV, or 2% of their mean size. Between gases, such shifts were within about 5% of those of PySCF with all electrons, though each metal had only two or three gases. No larger cell was tried, and no second code has repeated a film. Against hydroxyls' measured O 1s shifts in eight crystalline hydroxides and oxyhydroxides, r²SCAN's were 14% (0.16 eV) off on average, mostly too small, which passes our bar of 25%. LAK's and HSE06's were 12% off. In amorphous InGaZnO₄, ZnGa₂O₄ and ZnAl₂O₄, seven separations of O 1s from a metal's line, less the same in that metal's own oxide, were 92% (0.23 eV) off in r²SCAN, which misses that bar, though the sources themselves scatter by 0.1 to 0.3 eV. The shifts of metal–metal bonds in GaSe and InSe had the right sign and were 33% too small, but are too few for a test. No shift at a vacancy or a hydride was checked."], "members": [{"member": "cell 1", "r²SCAN": -0.4, "LAK": -0.34, "HSE06": -0.4}, {"member": "cell 2", "r²SCAN": -0.3, "LAK": -0.3, "HSE06": -0.26}, {"member": "cell 3", "r²SCAN": -0.22, "LAK": -0.18, "HSE06": -0.21}, {"member": "cell 4", "r²SCAN": -0.3, "LAK": -0.24, "HSE06": -0.26}, {"member": "cell 5", "r²SCAN": -0.37, "LAK": -0.37, "HSE06": -0.35}, {"member": "cell 6", "r²SCAN": -0.4, "LAK": -0.39, "HSE06": -0.38}, {"member": "cell 7", "r²SCAN": -0.12, "LAK": -0.07, "HSE06": -0.1}, {"member": "cell 8", "r²SCAN": -0.36, "LAK": -0.34, "HSE06": -0.31}], "agreement": {"margin": 0.05, "all methods": {"on_each_member's_sign": {"agree": 8, "disagree": 0}, "on_each_pair's_order": {"agree": 16, "disagree": 0, "too_close_to_tell": 12}}, "LAK against r²SCAN": {"on_each_member's_sign": {"agree": 8, "disagree": 0}, "on_each_pair's_order": {"agree": 19, "disagree": 0, "too_close_to_tell": 9}, "mean_difference": 0.03, "mean_absolute_difference_as_percent_of_the_mean_size": 9.7, "mean_absolute_difference_in_changes_between_members_as_percent_of_their_mean_size": 27.5}, "HSE06 against r²SCAN": {"on_each_member's_sign": {"agree": 8, "disagree": 0}, "on_each_pair's_order": {"agree": 17, "disagree": 0, "too_close_to_tell": 11}, "mean_difference": 0.025, "mean_absolute_difference_as_percent_of_the_mean_size": 8.1, "mean_absolute_difference_in_changes_between_members_as_percent_of_their_mean_size": 17.9}}}, {"quantity": "the Ga 2p shift of an atom drawn at random, with the hole, in eV", "methods_and_checks": ["Plane-wave PAW DFT in VASP 6.6.1, with the potentials In_d, Ga_d_GW, Zn, O and H, at 450 eV, in a periodic amorphous cell of about 72 metal atoms, made self-consistent at the one k-point (¼, ¼, ¼). Each run begins with a rough one in PBEsol, which in a charged cell gives a BRMIX warning, as it starts from neutral atoms. Every run is a single point at a structure that r²SCAN relaxed in our DFT code, in a cell that a learned potential had quenched. r²SCAN and LAK are meta-GGAs, and HSE06 is a screened hybrid. A shift is a core electron's binding energy, as XPS sees it, less its element's mean in the perfect cell. An initial-state shift has no hole, and is that of the depth of r²SCAN's 1s level, for the metals too. A shift with the hole comes from the cost in total energy of taking an electron from one atom's O 1s, In 3d, Ga 2p or Zn 2p shell and out of the cell, while the valence electrons relax, without spin, and the atoms and the other core electrons are held. That cost less the 1s level's depth is set against its mean over eight O, or two atoms of that metal, drawn at random from the perfect cell, and the difference is added to the initial-state shift. So a cell's drawn atoms of one element have the same mean shift in every method, and the methods' agreement on the metals is partly by construction. The crystals were relaxed in r²SCAN in VASP, and then run likewise. In, Ga and Zn count as bonded to O within 2.65, 2.35 and 2.5 Å, and to H within 2.45, 2.2 and 2.25, and H to O within 1.3. An initial-state shift can have the wrong sign beside a defect: in our first 450 or so defects, r²SCAN's hole added 0.4 to 1.0 eV at a hydroxyl, and took 0.3 to 1.0 eV from a metal with trapped electrons, 0.2 ± 0.1 from a hydride's metal and 0.1 ± 0.2 from an O beside a vacancy. Beside a charged defect that was alone, with no free carriers, the shifts would be roughly 0.2 eV higher for each positive charge and lower for each negative one, which can be 100% of them, and that isn't added. The few drawn atoms leave the zero of the shifts with a hole unsure by about 0.04 eV, or 8% of a shift of 0.5 eV. In five defects' cells, a cutoff of 600 eV or four k-points moved r²SCAN's shifts by at most 0.01 eV, or 2% of their mean size. Between gases, such shifts were within about 5% of those of PySCF with all electrons, though each metal had only two or three gases. No larger cell was tried, and no second code has repeated a film. Against hydroxyls' measured O 1s shifts in eight crystalline hydroxides and oxyhydroxides, r²SCAN's were 14% (0.16 eV) off on average, mostly too small, which passes our bar of 25%. LAK's and HSE06's were 12% off. In amorphous InGaZnO₄, ZnGa₂O₄ and ZnAl₂O₄, seven separations of O 1s from a metal's line, less the same in that metal's own oxide, were 92% (0.23 eV) off in r²SCAN, which misses that bar, though the sources themselves scatter by 0.1 to 0.3 eV. The shifts of metal–metal bonds in GaSe and InSe had the right sign and were 33% too small, but are too few for a test. No shift at a vacancy or a hydride was checked."], "members": [{"member": "cell 1, Ga 33 (4 O)", "r²SCAN": 0.44, "LAK": 0.45, "HSE06": 0.45}, {"member": "cell 1, Ga 44 (4 O)", "r²SCAN": 0.23, "LAK": 0.22, "HSE06": 0.23}, {"member": "cell 2, Ga 39 (5 O)", "r²SCAN": -0.52, "LAK": -0.53, "HSE06": -0.52}, {"member": "cell 2, Ga 47 (5 O)", "r²SCAN": -0.17, "LAK": -0.15, "HSE06": -0.16}, {"member": "cell 3, Ga 31 (4 O)", "r²SCAN": -0.1, "LAK": -0.14, "HSE06": -0.11}, {"member": "cell 3, Ga 42 (5 O)", "r²SCAN": 0.24, "LAK": 0.27, "HSE06": 0.25}, {"member": "cell 4, Ga 25 (4 O)", "r²SCAN": -0.35, "LAK": -0.34, "HSE06": -0.35}, {"member": "cell 4, Ga 43 (4 O)", "r²SCAN": -0.01, "LAK": -0.01, "HSE06": 0.0}, {"member": "cell 5, Ga 39 (4 O)", "r²SCAN": 0.19, "LAK": 0.19, "HSE06": 0.19}, {"member": "cell 5, Ga 47 (4 O)", "r²SCAN": 0.02, "LAK": 0.02, "HSE06": 0.02}, {"member": "cell 6, Ga 33 (4 O)", "r²SCAN": -0.32, "LAK": -0.32, "HSE06": -0.33}, {"member": "cell 6, Ga 40 (4 O)", "r²SCAN": -0.16, "LAK": -0.16, "HSE06": -0.15}, {"member": "cell 7, Ga 29 (4 O)", "r²SCAN": 0.08, "LAK": 0.07, "HSE06": 0.09}, {"member": "cell 7, Ga 42 (4 O)", "r²SCAN": 0.07, "LAK": 0.07, "HSE06": 0.06}, {"member": "cell 8, Ga 31 (4 O)", "r²SCAN": -0.09, "LAK": -0.11, "HSE06": -0.09}, {"member": "cell 8, Ga 33 (4 O)", "r²SCAN": -0.16, "LAK": -0.14, "HSE06": -0.16}], "agreement": {"margin": 0.05, "all methods": {"on_each_member's_sign": {"agree": 14, "disagree": 0, "too_close_to_tell": 2}, "on_each_pair's_order": {"agree": 102, "disagree": 0, "too_close_to_tell": 18}}, "LAK against r²SCAN": {"on_each_member's_sign": {"agree": 14, "disagree": 0, "too_close_to_tell": 2}, "on_each_pair's_order": {"agree": 102, "disagree": 0, "too_close_to_tell": 18}, "mean_difference": 0.0, "mean_absolute_difference_as_percent_of_the_mean_size": 5.7, "mean_absolute_difference_in_changes_between_members_as_percent_of_their_mean_size": 6.4}, "HSE06 against r²SCAN": {"on_each_member's_sign": {"agree": 14, "disagree": 0, "too_close_to_tell": 2}, "on_each_pair's_order": {"agree": 106, "disagree": 0, "too_close_to_tell": 14}, "mean_difference": 0.00188, "mean_absolute_difference_as_percent_of_the_mean_size": 2.9, "mean_absolute_difference_in_changes_between_members_as_percent_of_their_mean_size": 2.9}}}, {"quantity": "the In 3d shift of an atom drawn at random, with the hole, in eV", "methods_and_checks": ["Plane-wave PAW DFT in VASP 6.6.1, with the potentials In_d, Ga_d_GW, Zn, O and H, at 450 eV, in a periodic amorphous cell of about 72 metal atoms, made self-consistent at the one k-point (¼, ¼, ¼). Each run begins with a rough one in PBEsol, which in a charged cell gives a BRMIX warning, as it starts from neutral atoms. Every run is a single point at a structure that r²SCAN relaxed in our DFT code, in a cell that a learned potential had quenched. r²SCAN and LAK are meta-GGAs, and HSE06 is a screened hybrid. A shift is a core electron's binding energy, as XPS sees it, less its element's mean in the perfect cell. An initial-state shift has no hole, and is that of the depth of r²SCAN's 1s level, for the metals too. A shift with the hole comes from the cost in total energy of taking an electron from one atom's O 1s, In 3d, Ga 2p or Zn 2p shell and out of the cell, while the valence electrons relax, without spin, and the atoms and the other core electrons are held. That cost less the 1s level's depth is set against its mean over eight O, or two atoms of that metal, drawn at random from the perfect cell, and the difference is added to the initial-state shift. So a cell's drawn atoms of one element have the same mean shift in every method, and the methods' agreement on the metals is partly by construction. The crystals were relaxed in r²SCAN in VASP, and then run likewise. In, Ga and Zn count as bonded to O within 2.65, 2.35 and 2.5 Å, and to H within 2.45, 2.2 and 2.25, and H to O within 1.3. An initial-state shift can have the wrong sign beside a defect: in our first 450 or so defects, r²SCAN's hole added 0.4 to 1.0 eV at a hydroxyl, and took 0.3 to 1.0 eV from a metal with trapped electrons, 0.2 ± 0.1 from a hydride's metal and 0.1 ± 0.2 from an O beside a vacancy. Beside a charged defect that was alone, with no free carriers, the shifts would be roughly 0.2 eV higher for each positive charge and lower for each negative one, which can be 100% of them, and that isn't added. The few drawn atoms leave the zero of the shifts with a hole unsure by about 0.04 eV, or 8% of a shift of 0.5 eV. In five defects' cells, a cutoff of 600 eV or four k-points moved r²SCAN's shifts by at most 0.01 eV, or 2% of their mean size. Between gases, such shifts were within about 5% of those of PySCF with all electrons, though each metal had only two or three gases. No larger cell was tried, and no second code has repeated a film. Against hydroxyls' measured O 1s shifts in eight crystalline hydroxides and oxyhydroxides, r²SCAN's were 14% (0.16 eV) off on average, mostly too small, which passes our bar of 25%. LAK's and HSE06's were 12% off. In amorphous InGaZnO₄, ZnGa₂O₄ and ZnAl₂O₄, seven separations of O 1s from a metal's line, less the same in that metal's own oxide, were 92% (0.23 eV) off in r²SCAN, which misses that bar, though the sources themselves scatter by 0.1 to 0.3 eV. The shifts of metal–metal bonds in GaSe and InSe had the right sign and were 33% too small, but are too few for a test. No shift at a vacancy or a hydride was checked."], "members": [{"member": "cell 1, In 20 (5 O)", "r²SCAN": -0.03, "LAK": -0.03, "HSE06": -0.05}, {"member": "cell 1, In 8 (6 O)", "r²SCAN": 0.48, "LAK": 0.48, "HSE06": 0.5}, {"member": "cell 2, In 15 (4 O)", "r²SCAN": 0.14, "LAK": 0.11, "HSE06": 0.17}, {"member": "cell 2, In 2 (6 O)", "r²SCAN": -0.04, "LAK": -0.01, "HSE06": -0.07}, {"member": "cell 3, In 23 (6 O)", "r²SCAN": -0.52, "LAK": -0.51, "HSE06": -0.54}, {"member": "cell 3, In 3 (5 O)", "r²SCAN": -0.19, "LAK": -0.19, "HSE06": -0.17}, {"member": "cell 4, In 16 (6 O)", "r²SCAN": -0.26, "LAK": -0.26, "HSE06": -0.27}, {"member": "cell 4, In 9 (5 O)", "r²SCAN": -0.25, "LAK": -0.26, "HSE06": -0.25}, {"member": "cell 5, In 12 (6 O)", "r²SCAN": -0.09, "LAK": -0.09, "HSE06": -0.09}, {"member": "cell 5, In 15 (6 O)", "r²SCAN": 0.19, "LAK": 0.19, "HSE06": 0.2}, {"member": "cell 6, In 1 (5 O)", "r²SCAN": 0.11, "LAK": 0.11, "HSE06": 0.11}, {"member": "cell 6, In 3 (5 O)", "r²SCAN": 0.24, "LAK": 0.24, "HSE06": 0.24}, {"member": "cell 7, In 23 (5 O)", "r²SCAN": 0.03, "LAK": 0.01, "HSE06": 0.04}, {"member": "cell 7, In 5 (6 O)", "r²SCAN": -0.15, "LAK": -0.14, "HSE06": -0.16}, {"member": "cell 8, In 16 (4 O)", "r²SCAN": 0.01, "LAK": 0.0, "HSE06": 0.04}, {"member": "cell 8, In 7 (5 O)", "r²SCAN": -0.36, "LAK": -0.35, "HSE06": -0.39}], "agreement": {"margin": 0.05, "all methods": {"on_each_member's_sign": {"agree": 12, "disagree": 0, "too_close_to_tell": 4}, "on_each_pair's_order": {"agree": 106, "disagree": 0, "too_close_to_tell": 14}}, "LAK against r²SCAN": {"on_each_member's_sign": {"agree": 12, "disagree": 0, "too_close_to_tell": 4}, "on_each_pair's_order": {"agree": 107, "disagree": 0, "too_close_to_tell": 13}, "mean_difference": -0.000625, "mean_absolute_difference_as_percent_of_the_mean_size": 4.2, "mean_absolute_difference_in_changes_between_members_as_percent_of_their_mean_size": 4.9}, "HSE06 against r²SCAN": {"on_each_member's_sign": {"agree": 12, "disagree": 0, "too_close_to_tell": 4}, "on_each_pair's_order": {"agree": 109, "disagree": 0, "too_close_to_tell": 11}, "mean_difference": 0.0, "mean_absolute_difference_as_percent_of_the_mean_size": 7.8, "mean_absolute_difference_in_changes_between_members_as_percent_of_their_mean_size": 7.9}}}, {"quantity": "the O 1s shift of an atom drawn at random, with the hole, in eV", "methods_and_checks": ["Plane-wave PAW DFT in VASP 6.6.1, with the potentials In_d, Ga_d_GW, Zn, O and H, at 450 eV, in a periodic amorphous cell of about 72 metal atoms, made self-consistent at the one k-point (¼, ¼, ¼). Each run begins with a rough one in PBEsol, which in a charged cell gives a BRMIX warning, as it starts from neutral atoms. Every run is a single point at a structure that r²SCAN relaxed in our DFT code, in a cell that a learned potential had quenched. r²SCAN and LAK are meta-GGAs, and HSE06 is a screened hybrid. A shift is a core electron's binding energy, as XPS sees it, less its element's mean in the perfect cell. An initial-state shift has no hole, and is that of the depth of r²SCAN's 1s level, for the metals too. A shift with the hole comes from the cost in total energy of taking an electron from one atom's O 1s, In 3d, Ga 2p or Zn 2p shell and out of the cell, while the valence electrons relax, without spin, and the atoms and the other core electrons are held. That cost less the 1s level's depth is set against its mean over eight O, or two atoms of that metal, drawn at random from the perfect cell, and the difference is added to the initial-state shift. So a cell's drawn atoms of one element have the same mean shift in every method, and the methods' agreement on the metals is partly by construction. The crystals were relaxed in r²SCAN in VASP, and then run likewise. In, Ga and Zn count as bonded to O within 2.65, 2.35 and 2.5 Å, and to H within 2.45, 2.2 and 2.25, and H to O within 1.3. An initial-state shift can have the wrong sign beside a defect: in our first 450 or so defects, r²SCAN's hole added 0.4 to 1.0 eV at a hydroxyl, and took 0.3 to 1.0 eV from a metal with trapped electrons, 0.2 ± 0.1 from a hydride's metal and 0.1 ± 0.2 from an O beside a vacancy. Beside a charged defect that was alone, with no free carriers, the shifts would be roughly 0.2 eV higher for each positive charge and lower for each negative one, which can be 100% of them, and that isn't added. The few drawn atoms leave the zero of the shifts with a hole unsure by about 0.04 eV, or 8% of a shift of 0.5 eV. In five defects' cells, a cutoff of 600 eV or four k-points moved r²SCAN's shifts by at most 0.01 eV, or 2% of their mean size. Between gases, such shifts were within about 5% of those of PySCF with all electrons, though each metal had only two or three gases. No larger cell was tried, and no second code has repeated a film. Against hydroxyls' measured O 1s shifts in eight crystalline hydroxides and oxyhydroxides, r²SCAN's were 14% (0.16 eV) off on average, mostly too small, which passes our bar of 25%. LAK's and HSE06's were 12% off. In amorphous InGaZnO₄, ZnGa₂O₄ and ZnAl₂O₄, seven separations of O 1s from a metal's line, less the same in that metal's own oxide, were 92% (0.23 eV) off in r²SCAN, which misses that bar, though the sources themselves scatter by 0.1 to 0.3 eV. The shifts of metal–metal bonds in GaSe and InSe had the right sign and were 33% too small, but are too few for a test. No shift at a vacancy or a hydride was checked."], "members": [{"member": "cell 1, O 109 (InGaZn)", "r²SCAN": -0.17, "LAK": -0.13, "HSE06": -0.17}, {"member": "cell 1, O 143 (InGaZn)", "r²SCAN": -0.08, "LAK": -0.08, "HSE06": -0.07}, {"member": "cell 1, O 145 (InZn3)", "r²SCAN": 0.39, "LAK": 0.36, "HSE06": 0.37}, {"member": "cell 1, O 148 (In2Zn2)", "r²SCAN": -0.4, "LAK": -0.43, "HSE06": -0.41}, {"member": "cell 1, O 155 (In2Zn)", "r²SCAN": -0.54, "LAK": -0.55, "HSE06": -0.57}, {"member": "cell 1, O 162 (InGaZn2)", "r²SCAN": 0.3, "LAK": 0.29, "HSE06": 0.32}, {"member": "cell 1, O 167 (InGaZn)", "r²SCAN": 0.33, "LAK": 0.35, "HSE06": 0.35}, {"member": "cell 1, O 75 (Ga3)", "r²SCAN": 0.22, "LAK": 0.22, "HSE06": 0.23}, {"member": "cell 2, O 101 (InGa2Zn)", "r²SCAN": 0.71, "LAK": 0.71, "HSE06": 0.72}, {"member": "cell 2, O 105 (Ga2Zn)", "r²SCAN": 0.22, "LAK": 0.23, "HSE06": 0.2}, {"member": "cell 2, O 109 (Ga3)", "r²SCAN": 0.7, "LAK": 0.72, "HSE06": 0.71}, {"member": "cell 2, O 123 (In3)", "r²SCAN": -0.62, "LAK": -0.63, "HSE06": -0.61}, {"member": "cell 2, O 135 (Ga2Zn2)", "r²SCAN": 0.79, "LAK": 0.8, "HSE06": 0.8}, {"member": "cell 2, O 143 (InGaZn2)", "r²SCAN": 0.22, "LAK": 0.23, "HSE06": 0.23}, {"member": "cell 2, O 84 (InGaZn)", "r²SCAN": -0.31, "LAK": -0.3, "HSE06": -0.31}, {"member": "cell 2, O 85 (In2Zn2)", "r²SCAN": -0.43, "LAK": -0.47, "HSE06": -0.46}, {"member": "cell 3, O 115 (InGa2)", "r²SCAN": 0.07, "LAK": 0.08, "HSE06": 0.09}, {"member": "cell 3, O 122 (In4)", "r²SCAN": -0.37, "LAK": -0.38, "HSE06": -0.35}, {"member": "cell 3, O 127 (InGa2)", "r²SCAN": 0.17, "LAK": 0.19, "HSE06": 0.18}, {"member": "cell 3, O 130 (InGa2)", "r²SCAN": 0.51, "LAK": 0.57, "HSE06": 0.53}, {"member": "cell 3, O 135 (InGaZn)", "r²SCAN": 0.11, "LAK": 0.11, "HSE06": 0.12}, {"member": "cell 3, O 155 (InZn2)", "r²SCAN": -0.76, "LAK": -0.8, "HSE06": -0.81}, {"member": "cell 3, O 88 (Ga2Zn)", "r²SCAN": -0.25, "LAK": -0.3, "HSE06": -0.28}, {"member": "cell 3, O 92 (InGaZn)", "r²SCAN": 0.01, "LAK": 0.01, "HSE06": 0.0}, {"member": "cell 4, O 102 (Ga2Zn)", "r²SCAN": 0.08, "LAK": 0.09, "HSE06": 0.07}, {"member": "cell 4, O 104 (In2Zn2)", "r²SCAN": 0.11, "LAK": 0.11, "HSE06": 0.12}, {"member": "cell 4, O 112 (In3Zn)", "r²SCAN": -0.33, "LAK": -0.34, "HSE06": -0.33}, {"member": "cell 4, O 125 (GaZn2)", "r²SCAN": 0.1, "LAK": 0.08, "HSE06": 0.08}, {"member": "cell 4, O 147 (In2Ga)", "r²SCAN": -0.51, "LAK": -0.5, "HSE06": -0.52}, {"member": "cell 4, O 79 (InGaZn)", "r²SCAN": 0.63, "LAK": 0.64, "HSE06": 0.65}, {"member": "cell 4, O 87 (InGaZn)", "r²SCAN": -0.47, "LAK": -0.47, "HSE06": -0.49}, {"member": "cell 4, O 90 (In2Ga)", "r²SCAN": -0.07, "LAK": -0.06, "HSE06": -0.04}, {"member": "cell 5, O 106 (GaZn2)", "r²SCAN": -0.62, "LAK": -0.63, "HSE06": -0.65}, {"member": "cell 5, O 110 (Zn4)", "r²SCAN": 0.21, "LAK": 0.19, "HSE06": 0.21}, {"member": "cell 5, O 119 (InZn3)", "r²SCAN": -0.42, "LAK": -0.42, "HSE06": -0.44}, {"member": "cell 5, O 120 (InGaZn2)", "r²SCAN": 0.05, "LAK": 0.05, "HSE06": 0.07}, {"member": "cell 5, O 146 (In3Ga)", "r²SCAN": -0.09, "LAK": -0.06, "HSE06": -0.04}, {"member": "cell 5, O 148 (InGaZn)", "r²SCAN": -0.52, "LAK": -0.53, "HSE06": -0.53}, {"member": "cell 5, O 80 (InGaZn)", "r²SCAN": -0.09, "LAK": -0.06, "HSE06": -0.08}, {"member": "cell 5, O 94 (In2Zn2)", "r²SCAN": -0.43, "LAK": -0.43, "HSE06": -0.43}, {"member": "cell 6, O 102 (In2Ga)", "r²SCAN": 0.37, "LAK": 0.43, "HSE06": 0.42}, {"member": "cell 6, O 117 (InGa2Zn)", "r²SCAN": 0.83, "LAK": 0.85, "HSE06": 0.85}, {"member": "cell 6, O 123 (In2Zn2)", "r²SCAN": -0.22, "LAK": -0.24, "HSE06": -0.24}, {"member": "cell 6, O 127 (InGaZn)", "r²SCAN": -0.49, "LAK": -0.51, "HSE06": -0.52}, {"member": "cell 6, O 139 (In2Zn2)", "r²SCAN": -0.1, "LAK": -0.1, "HSE06": -0.11}, {"member": "cell 6, O 154 (Ga2Zn)", "r²SCAN": 0.21, "LAK": 0.21, "HSE06": 0.2}, {"member": "cell 6, O 161 (In2GaZn)", "r²SCAN": 0.07, "LAK": 0.07, "HSE06": 0.08}, {"member": "cell 6, O 89 (GaZn2)", "r²SCAN": 0.26, "LAK": 0.23, "HSE06": 0.24}, {"member": "cell 7, O 130 (Ga3)", "r²SCAN": 0.82, "LAK": 0.84, "HSE06": 0.84}, {"member": "cell 7, O 142 (Ga2Zn2)", "r²SCAN": 0.62, "LAK": 0.59, "HSE06": 0.61}, {"member": "cell 7, O 145 (In2GaZn)", "r²SCAN": -0.06, "LAK": -0.06, "HSE06": -0.07}, {"member": "cell 7, O 150 (InGa2)", "r²SCAN": 0.1, "LAK": 0.09, "HSE06": 0.12}, {"member": "cell 7, O 157 (InGaZn)", "r²SCAN": -0.39, "LAK": -0.39, "HSE06": -0.42}, {"member": "cell 7, O 164 (Ga2Zn)", "r²SCAN": 0.52, "LAK": 0.51, "HSE06": 0.52}, {"member": "cell 7, O 87 (InGa2)", "r²SCAN": 0.25, "LAK": 0.27, "HSE06": 0.26}, {"member": "cell 7, O 98 (Ga2Zn)", "r²SCAN": 0.44, "LAK": 0.44, "HSE06": 0.43}, {"member": "cell 8, O 100 (In2Zn2)", "r²SCAN": -0.12, "LAK": -0.15, "HSE06": -0.13}, {"member": "cell 8, O 138 (GaZn2)", "r²SCAN": 0.07, "LAK": 0.06, "HSE06": 0.04}, {"member": "cell 8, O 161 (GaZn3)", "r²SCAN": 0.29, "LAK": 0.29, "HSE06": 0.27}, {"member": "cell 8, O 73 (In3)", "r²SCAN": -0.21, "LAK": -0.2, "HSE06": -0.21}, {"member": "cell 8, O 82 (InGa2)", "r²SCAN": 0.62, "LAK": 0.65, "HSE06": 0.66}, {"member": "cell 8, O 84 (InGaZn)", "r²SCAN": -0.43, "LAK": -0.43, "HSE06": -0.45}, {"member": "cell 8, O 98 (In3Ga)", "r²SCAN": 0.48, "LAK": 0.48, "HSE06": 0.52}, {"member": "cell 8, O 99 (In4)", "r²SCAN": -0.22, "LAK": -0.21, "HSE06": -0.21}], "agreement": {"margin": 0.05, "all methods": {"on_each_member's_sign": {"agree": 59, "disagree": 0, "too_close_to_tell": 5}, "on_each_pair's_order": {"agree": 1843, "disagree": 0, "too_close_to_tell": 173}}, "LAK against r²SCAN": {"on_each_member's_sign": {"agree": 62, "disagree": 0, "too_close_to_tell": 2}, "on_each_pair's_order": {"agree": 1853, "disagree": 0, "too_close_to_tell": 163}, "mean_difference": 0.000312, "mean_absolute_difference_as_percent_of_the_mean_size": 4.4, "mean_absolute_difference_in_changes_between_members_as_percent_of_their_mean_size": 4.9}, "HSE06 against r²SCAN": {"on_each_member's_sign": {"agree": 59, "disagree": 0, "too_close_to_tell": 5}, "on_each_pair's_order": {"agree": 1855, "disagree": 0, "too_close_to_tell": 161}, "mean_difference": 0.0, "mean_absolute_difference_as_percent_of_the_mean_size": 5.1, "mean_absolute_difference_in_changes_between_members_as_percent_of_their_mean_size": 5.1}}}, {"quantity": "the Zn 2p shift of an atom drawn at random, with the hole, in eV", "methods_and_checks": ["Plane-wave PAW DFT in VASP 6.6.1, with the potentials In_d, Ga_d_GW, Zn, O and H, at 450 eV, in a periodic amorphous cell of about 72 metal atoms, made self-consistent at the one k-point (¼, ¼, ¼). Each run begins with a rough one in PBEsol, which in a charged cell gives a BRMIX warning, as it starts from neutral atoms. Every run is a single point at a structure that r²SCAN relaxed in our DFT code, in a cell that a learned potential had quenched. r²SCAN and LAK are meta-GGAs, and HSE06 is a screened hybrid. A shift is a core electron's binding energy, as XPS sees it, less its element's mean in the perfect cell. An initial-state shift has no hole, and is that of the depth of r²SCAN's 1s level, for the metals too. A shift with the hole comes from the cost in total energy of taking an electron from one atom's O 1s, In 3d, Ga 2p or Zn 2p shell and out of the cell, while the valence electrons relax, without spin, and the atoms and the other core electrons are held. That cost less the 1s level's depth is set against its mean over eight O, or two atoms of that metal, drawn at random from the perfect cell, and the difference is added to the initial-state shift. So a cell's drawn atoms of one element have the same mean shift in every method, and the methods' agreement on the metals is partly by construction. The crystals were relaxed in r²SCAN in VASP, and then run likewise. In, Ga and Zn count as bonded to O within 2.65, 2.35 and 2.5 Å, and to H within 2.45, 2.2 and 2.25, and H to O within 1.3. An initial-state shift can have the wrong sign beside a defect: in our first 450 or so defects, r²SCAN's hole added 0.4 to 1.0 eV at a hydroxyl, and took 0.3 to 1.0 eV from a metal with trapped electrons, 0.2 ± 0.1 from a hydride's metal and 0.1 ± 0.2 from an O beside a vacancy. Beside a charged defect that was alone, with no free carriers, the shifts would be roughly 0.2 eV higher for each positive charge and lower for each negative one, which can be 100% of them, and that isn't added. The few drawn atoms leave the zero of the shifts with a hole unsure by about 0.04 eV, or 8% of a shift of 0.5 eV. In five defects' cells, a cutoff of 600 eV or four k-points moved r²SCAN's shifts by at most 0.01 eV, or 2% of their mean size. Between gases, such shifts were within about 5% of those of PySCF with all electrons, though each metal had only two or three gases. No larger cell was tried, and no second code has repeated a film. Against hydroxyls' measured O 1s shifts in eight crystalline hydroxides and oxyhydroxides, r²SCAN's were 14% (0.16 eV) off on average, mostly too small, which passes our bar of 25%. LAK's and HSE06's were 12% off. In amorphous InGaZnO₄, ZnGa₂O₄ and ZnAl₂O₄, seven separations of O 1s from a metal's line, less the same in that metal's own oxide, were 92% (0.23 eV) off in r²SCAN, which misses that bar, though the sources themselves scatter by 0.1 to 0.3 eV. The shifts of metal–metal bonds in GaSe and InSe had the right sign and were 33% too small, but are too few for a test. No shift at a vacancy or a hydride was checked."], "members": [{"member": "cell 1, Zn 49 (4 O)", "r²SCAN": 0.12, "LAK": 0.12, "HSE06": 0.11}, {"member": "cell 1, Zn 62 (3 O)", "r²SCAN": 0.63, "LAK": 0.62, "HSE06": 0.64}, {"member": "cell 2, Zn 57 (4 O)", "r²SCAN": 0.13, "LAK": 0.14, "HSE06": 0.11}, {"member": "cell 2, Zn 64 (4 O)", "r²SCAN": 0.11, "LAK": 0.1, "HSE06": 0.13}, {"member": "cell 3, Zn 54 (3 O)", "r²SCAN": 0.82, "LAK": 0.83, "HSE06": 0.85}, {"member": "cell 3, Zn 70 (4 O)", "r²SCAN": -0.14, "LAK": -0.15, "HSE06": -0.18}, {"member": "cell 4, Zn 58 (4 O)", "r²SCAN": -0.03, "LAK": -0.05, "HSE06": -0.02}, {"member": "cell 4, Zn 65 (4 O)", "r²SCAN": -0.48, "LAK": -0.46, "HSE06": -0.49}, {"member": "cell 5, Zn 54 (4 O)", "r²SCAN": -0.26, "LAK": -0.29, "HSE06": -0.26}, {"member": "cell 5, Zn 60 (5 O)", "r²SCAN": -0.04, "LAK": -0.02, "HSE06": -0.04}, {"member": "cell 6, Zn 62 (4 O)", "r²SCAN": 0.23, "LAK": 0.22, "HSE06": 0.23}, {"member": "cell 6, Zn 70 (4 O)", "r²SCAN": 0.22, "LAK": 0.23, "HSE06": 0.22}, {"member": "cell 7, Zn 49 (4 O)", "r²SCAN": 0.67, "LAK": 0.67, "HSE06": 0.68}, {"member": "cell 7, Zn 59 (4 O)", "r²SCAN": 0.65, "LAK": 0.66, "HSE06": 0.65}, {"member": "cell 8, Zn 48 (4 O)", "r²SCAN": 0.02, "LAK": 0.03, "HSE06": 0.04}, {"member": "cell 8, Zn 67 (4 O)", "r²SCAN": -0.11, "LAK": -0.12, "HSE06": -0.13}], "agreement": {"margin": 0.05, "all methods": {"on_each_member's_sign": {"agree": 13, "disagree": 0, "too_close_to_tell": 3}, "on_each_pair's_order": {"agree": 109, "disagree": 0, "too_close_to_tell": 11}}, "LAK against r²SCAN": {"on_each_member's_sign": {"agree": 13, "disagree": 0, "too_close_to_tell": 3}, "on_each_pair's_order": {"agree": 109, "disagree": 0, "too_close_to_tell": 11}, "mean_difference": -0.000625, "mean_absolute_difference_as_percent_of_the_mean_size": 4.1, "mean_absolute_difference_in_changes_between_members_as_percent_of_their_mean_size": 3.9}, "HSE06 against r²SCAN": {"on_each_member's_sign": {"agree": 13, "disagree": 0, "too_close_to_tell": 3}, "on_each_pair's_order": {"agree": 110, "disagree": 0, "too_close_to_tell": 10}, "mean_difference": 0.0, "mean_absolute_difference_as_percent_of_the_mean_size": 4.3, "mean_absolute_difference_in_changes_between_members_as_percent_of_their_mean_size": 4.7}}}]}